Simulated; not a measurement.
{"title": "Selective deposition: a molecule's loss from a full layer of SiMe₂(NMe₂)₂ [bis(dimethylamino)dimethylsilane] on wurtzite CoO(0001) with 5.7 bridging OH per nm² (a model of cobalt's native oxide), by H₂ [hydrogen]", "notation": "A star marks what is bound to the surface. Where an atom or a bond is called the face's, it may be the layer's.", "scope": "Only a few sorts of loss were searched, and “the by-product” is whatever leaves the layer. No other isomer of what leaves was searched.", "series": [{"series": "Selective deposition: a molecule's loss from a layer of SiMe₂(NMe₂)₂ [bis(dimethylamino)dimethylsilane] on each surface, by H₂ [hydrogen]", "what_changes": "the surface"}, {"series": "Selective deposition: a molecule's loss from a layer of each inhibitor on wurtzite CoO(0001) with 5.7 bridging OH per nm² (a model of cobalt's native oxide), by H₂ [hydrogen]", "what_changes": "the inhibitor"}, {"series": "Selective deposition: a molecule's loss from a layer of SiMe₂(NMe₂)₂ [bis(dimethylamino)dimethylsilane] on wurtzite CoO(0001) with 5.7 bridging OH per nm² (a model of cobalt's native oxide), by each co-reactant", "what_changes": "the co-reactant"}], "method": {"slab": "The slab was cut from the bulk crystal, with 3 bilayers, an OH across each pair of top Co, and H on half of its back's O, so that every Co is Co(II) with four bonds. The whole slab was relaxed, and its lowest bilayer then held. An anneal with a learned potential moved half of the OH to other pairs, which r²SCAN+rVV10 found lower. Its moments are opposed, in the lowest collinear order that a search found, and its lattice is kept hexagonal. It carries a layer of SiC₄H₁₂N from SiMe₂(NMe₂)₂, held by Si–O bonds, in place of some of the face's H (SiMe₂(NMe₂)₂ + H* → SiC₄H₁₂N* + C₂H₇N), with 4 in the cell, or 2.8 per nm². Learned potentials proposed that packing, and it's full by our own criterion. For each sort of loss up to three molecules were tried, from the half that the potential finds better held (or the nearest pairs, for a disulfide), and the easiest is given. A weaker one may go sooner, and the last ones later. For this record DFT relaxed all but the 40 held atoms of the slab's 188 (Co₄₈Si₄C₁₆H₆₀N₄O₅₆), in a periodic cell of 12.74 by 12.74 Å at 120° (1.40 nm²) that is 27.5 Å high.", "dft": "Plane-wave PAW DFT in our DFT code, with a cutoff of 540 eV (around which the plane waves fade out), the Γ point alone, Gaussian smearing of 0.01 eV and a dipole correction. Each gas is one molecule in a box, at the same cutoff. Structures were converged on r²SCAN+rVV10's own forces, to 0.03 eV/Å unless a doubt says otherwise, by our optimiser, in which a learned potential only chooses the next point. Each energy is then a single point with a search for lower electronic states, magnetic ones included. That search keeps the slab's magnetic order. The values in HSE06-D3(BJ), optB88-vdW and rev-vdW-DF2 are such single points on r²SCAN+rVV10's structures, and not those methods' own minima or saddles. ωB97M-V was run only where r²SCAN+rVV10 gives the slab a gap of over 1.2 eV in all the states concerned.", "search_for_poses": "The bound state is the lowest unreacted one that the searches for reactions met, so only places near the reacting sites were tried.", "search_for_reactions": "The sorts of reaction were chosen by rule, from the molecule's groups and the face's sites. Each was searched with the potential PET-MAD (PET-MAD-S 1.6, learned from r²SCAN without spin), with D3(BJ) added, from many docked starts at a few sites of each kind, by climbing from half-made bonds and by driving them. DFT followed the likeliest paths of the likeliest sorts, going by their tops and by how firmly their products are held. A product is its own path's, and a lower one may lie at another site. A saddle has a negative curvature in DFT, and was followed down on both sides. No barrier was searched for between the gas, the bound state and a path's own start. A lower path, or another reaction altogether, may exist.", "warnings": "The optimiser's points go through the program's interface for dynamics, which can warn of a trajectory's energy whenever the search jumps to an unrelated structure. A real change of electronic state at a given structure shows against its single point, and is then listed as a doubt.", "states": "All of these are r²SCAN+rVV10's, unless a key names another method. An atom's number is its place in the cell, and a bonded neighbour is any atom within about 1.3 times the sum of the covalent radii, which at a saddle can be a mere contact. Energies count from the surface before the step, with any arriving gas far away. An imaginary wavenumber is from DFT's curvature along a direction that the optimiser's model gave, so its size is a lower limit. Atoms' moments are Hirshfeld's. A slab's gap and edges are those of the whole thin slab at its k-points, surface states and underside included, so they aren't the material's own. Where a molecule has no bound empty level, its LUMO is a state of its box. The dipole is the whole cell's, and is positive where its positive end is on top. Lists of vibrations hold the other atoms still, and so can give a smaller imaginary one. Positions are those of the molecule and the atoms that hold it, with the vacuum along +z."}, "known_errors": ["This method's transition states missed our check against measurements: r²SCAN+rVV10 put 18 of 19, mostly of small molecules on silicon and metals, lower against the gas than experiments do, and was off by 0.38 eV on average (76% of their mean size, or 3.7 decades in a rate at 250 °C), and rev-vdW-DF2 by 0.30 eV (59%). A second check judged r²SCAN+rVV10's mean errors by pass marks that we fixed beforehand. Its measurements are mostly of small molecules, and its desorptions mostly of weakly bound ones, near 200 K. The 55 free-energy barriers to desorption from metals were 22% off, mostly too high, which passes, but is no better than guessing one value for all (rev-vdW-DF2 was 30% off, mostly too low, and misses). Without Au and Ag r²SCAN+rVV10's error is 32%, which would miss. The 31 on bare oxides and graphite were 18% off, which passes (rev-vdW-DF2 was 29% off, and misses). The 20 prefactors of desorption were 1.5 decades off, mostly too high, which only just passes, but is no better than guessing one value for all. The 16 free-energy barriers to a first reaction on metals were 26% off, mostly too low, which misses (rev-vdW-DF2 was 26% off, mostly too low, and misses). The 14 free-energy barriers to a layer's decomposition on metals were 51% off, mostly too high, which misses, and is no better than guessing one value for all (rev-vdW-DF2 was 50% off, and misses). The worst was four times too high, in a perfect layer that left its fragments no free site, and 3 more layers gave no value. The 10 chances that a precursor reacts at a collision were 4.2 decades off, too high in 8, which misses, and is no better than guessing one value for all (rev-vdW-DF2 was 4.0 decades off, too high in 8, and misses). About half of those references are our estimates from the dose that saturates a face, whereas the calculation is for its best site. The 12 chances that H₂ or CH₄ reacts at a collision with a metal were 1.6 decades off, too high in 12, which passes (rev-vdW-DF2 was 1.0 decades off, too high in 10, and passes). The 43 full layers' densities were 27% off, which misses. On metals the outcome was right for 42 of 43 molecules that react on heating, and 18 of 27 that leave whole, which misses. Another 5 of its slowest cases hadn't ended. No rate was checked for a precursor of Mo, Ru or Hf, on a native oxide, or for any precursor on a layer.", "Four cases with cobalt's spin, three of them on its oxide, were repeated in VASP as r²SCAN+rVV10 single points. Of their 14 energies, 12 agree within 0.03 eV (by 1% of their mean size, on average). The other two are 0.4 and 1.1 eV higher in VASP (32% and 24%), which kept another spin in the first, and probably another electronic state in the second. Two repeats on the metal didn't finish.", "Outside the rates, energies are electronic ones, extrapolated to no smearing, with no zero-point, thermal or entropy terms and no spin–orbit coupling. They hold for this slab and coverage, and the slab's size wasn't varied for this case.", "The layer is one small, perfect patch, and its neighbours' rearranging adds noise to every energy. A molecule beside a gap, a step or an earlier loss may go much sooner. One that has made further bonds to the face or to its neighbours, which this layer leaves out, may go much later.", "These are calculated steps on ideal slabs, and no forecast of whether or where a film grows, even where the methods agree. A rule that we built on such steps called 22 of 50 published cases of selective deposition rightly (44%), where always saying “no selectivity” gets 25.", "On the cobalt oxide, rev-vdW-DF2 and optB88-vdW nearly close the slab's gap (to 0.1 and 0.2 eV, against 0.9 in r²SCAN+rVV10 and 2.6 in HSE06-D3(BJ)), so their values there deserve less trust. For two layers' loss by heat they put the products 0.4 to 1.1 eV (18 to 36%) below r²SCAN+rVV10's, where HSE06-D3(BJ) put them 0.3 eV above."], "doubts": ["A real native oxide is disordered, has the metal beneath it, and is closer to Co(OH)₂ and rock-salt CoO, whose Co has six bonds. Wurtzite stands in for those because a rock-salt slab had several orbital states within about 0.1 eV, between which repeated runs differed. No Hubbard U is applied to Co."], "binding": {"value": {"quantity": "adsorption energy, which is negative where it binds. With its sign turned it's the barrier to desorption, if none lies in the way of adsorption", "eV": {"r²SCAN+rVV10": -0.05, "HSE06-D3(BJ)": -0.07, "optB88-vdW": -0.08, "rev-vdW-DF2": -0.06}, "agreement": "The slab's 4 methods with dispersion agree on the sign, and span 0.03 eV, about a value near zero."}, "held_by": "no bond or hydrogen bond, going by distances", "shortest_distances_Å": {"its H to the face's H": 2.62}, "states": {"the surface alone": {"bonded_neighbours_Å": {"H147": "C144 1.09", "H173": "C172 1.09"}, "bader_charges_e": {"H147": -0.01, "H173": 0.0}, "moments_muB": {"cell": 0.0, "Co87": -2.61, "Co85": -2.61, "Co94": -2.6, "Co86": 2.6}, "gap_eV": {"r²SCAN+rVV10": 1.01, "HSE06-D3(BJ)": 2.67}, "band_edges_from_the_vacuum_eV": {"r²SCAN+rVV10": {"highest_filled": -3.27, "lowest_empty": -2.27}, "HSE06-D3(BJ)": {"highest_filled": -4.21, "lowest_empty": -1.54}}, "dipole_e_Å": 0.05}, "the free molecule": {"bonded_neighbours_Å": {"H189": "H190 0.74", "H190": "H189 0.74"}, "bader_charges_e": {"H189": 0.0, "H190": 0.0}, "homo_lumo_gap_eV": {"r²SCAN+rVV10": 10.91, "HSE06-D3(BJ)": 11.49}}, "the bound molecule": {"bonded_neighbours_Å": {"H147": "C144 1.09", "H173": "C172 1.09", "H189": "H190 0.74", "H190": "H189 0.74"}, "bader_charges_e": {"H147": -0.01, "H173": 0.0, "H189": 0.0, "H190": 0.0, "sum over the atoms from the gas": 0.0}, "moments_muB": {"cell": 0.0, "Co85": -2.61, "Co87": -2.61, "Co88": 2.6, "Co86": 2.6}, "gap_eV": {"r²SCAN+rVV10": 1.0, "HSE06-D3(BJ)": 2.67}, "dipole_e_Å": 0.05}}, "vibrations": {"method": "r²SCAN+rVV10, harmonic, with imaginary wavenumbers written as negative", "moving_atoms": "H2", "zero_point_energy_less_the_reactants_eV": 0.03, "wavenumbers_per_cm": [4403, 133, 125, 100, 89, 56]}, "positions_Å": "C144 3.83 8.81 17.88; H147 2.99 8.12 17.87; C172 -1.87 6.92 16.72; H173 -0.80 7.14 16.81; H189 0.22 7.96 19.16; H190 0.90 7.93 19.46"}, "reactions": [{"sort": "the group's replacement by the co-reactant", "equation": "C₄H₁₂NOSi* + H₂ → C₄H₁₃NOSi + H*", "reacting_bonds": {"where_the_path's_search_began": "at a Co atom bonded to five O, for the second molecule that was tried", "bonds_to_form": ["H190–O108", "H189–Co88"], "bonds_to_break": ["H189–H190"], "bonds_free_to_break_or_stay": ["O108–Co83", "O108–Co88"]}, "outcome": "One saddle was found on the path.", "values": [{"quantity": "barrier, from the bound molecule to the highest saddle", "eV": {"r²SCAN+rVV10": 0.76, "HSE06-D3(BJ)": 0.81, "optB88-vdW": 0.7, "rev-vdW-DF2": 0.6}, "agreement": "The slab's 4 methods with dispersion span 0.21 eV, or 28% of r²SCAN+rVV10's value."}, {"quantity": "energy of the highest saddle, from the reactants apart", "eV": {"r²SCAN+rVV10": 0.71, "HSE06-D3(BJ)": 0.74, "optB88-vdW": 0.62, "rev-vdW-DF2": 0.54}, "agreement": "The slab's 4 methods with dispersion agree on the sign, and span 0.20 eV, or 28% of r²SCAN+rVV10's value."}, {"quantity": "reaction energy with all the products on the surface, from the reactants apart", "eV": {"r²SCAN+rVV10": 0.66, "HSE06-D3(BJ)": 0.66, "optB88-vdW": 0.52, "rev-vdW-DF2": 0.44}, "agreement": "The slab's 4 methods with dispersion agree on the sign, and span 0.22 eV, or 33% of r²SCAN+rVV10's value."}, {"quantity": "reaction energy with the by-product in the gas, from the reactants apart", "eV": {"r²SCAN+rVV10": 1.69, "HSE06-D3(BJ)": 1.73, "optB88-vdW": 1.39, "rev-vdW-DF2": 0.94}, "agreement": "The slab's 4 methods with dispersion agree on the sign, and span 0.79 eV, or 47% of r²SCAN+rVV10's value."}, {"quantity": "desorption energy of the by-product, which includes the surface's relaxation afterwards, with no barrier searched for", "eV": {"r²SCAN+rVV10": 1.03, "HSE06-D3(BJ)": 1.07, "optB88-vdW": 0.87, "rev-vdW-DF2": 0.5}, "agreement": "The slab's 4 methods with dispersion agree on the sign, and span 0.57 eV, or 55% of r²SCAN+rVV10's value."}], "states": [{"state": "the path's start", "is": "a minimum", "energy_eV": 0.24, "lengths_Å": {"H190–O108": 3.0, "H189–Co88": 2.6, "H189–H190": 0.75, "O108–Co83": 2.1, "O108–Co88": 2.14}, "bonded_neighbours_Å": {"Co83": "O68 1.91, O67 1.91, O79 1.95, O108 2.10", "Co88": "O68 2.02, O69 2.02, O72 2.05, O108 2.14, O109 2.17", "O108": "Si171 1.63, Co83 2.10, Co88 2.14", "H189": "H190 0.75", "H190": "H189 0.75"}, "bader_charges_e": {"Co83": 1.25, "Co88": 1.35, "O108": -1.54, "H189": -0.01, "H190": -0.02, "sum over the atoms from the gas": -0.03}, "moments_muB": {"cell": 0.0, "Co88": 2.61, "Co85": -2.61, "Co95": 2.6, "Co86": 2.6}, "gap_eV": {"r²SCAN+rVV10": 1.0, "HSE06-D3(BJ)": 2.69}, "dipole_e_Å": 0.02}, {"state": "the saddle", "is": "a saddle", "energy_eV": 0.71, "lengths_Å": {"H190–O108": 1.26, "H189–Co88": 1.66, "H189–H190": 1.01, "O108–Co83": 2.02, "O108–Co88": 2.94}, "angles_deg": {"H189–H190–O108": 173, "Co83–O108–H190": 108, "Co88–O108–H190": 31, "H190–H189–Co88": 92, "O108–Co88–H189": 50}, "imaginary_wavenumber_per_cm": 695, "bonded_neighbours_Å": {"Co83": "O67 1.93, O68 1.95, O79 1.96, O108 2.02", "Co88": "H189 1.66, O69 1.93, O72 1.97, O68 1.97", "O108": "H190 1.26, Si171 1.64, Co83 2.02", "H189": "Co88 1.66", "H190": "O108 1.26"}, "bader_charges_e": {"Co83": 1.28, "Co88": 1.18, "O108": -1.48, "H189": -0.39, "H190": 0.4}, "moments_muB": {"cell": 0.0, "Co86": 2.6, "Co93": 2.6, "Co94": -2.6, "Co96": -2.6}, "gap_eV": {"r²SCAN+rVV10": 1.0, "HSE06-D3(BJ)": 2.69}, "dipole_e_Å": -0.12, "other_bonds_since_the_reactants": "Co88–O109 parted"}, {"state": "the path's end", "is": "a minimum", "energy_eV": 0.66, "lengths_Å": {"H190–O108": 1.04, "H189–Co88": 1.62, "H189–H190": 1.33, "O108–Co83": 2.09, "O108–Co88": 2.99}, "bonded_neighbours_Å": {"Co83": "O67 1.92, O68 1.94, O79 1.95, O108 2.09", "Co88": "H189 1.62, O69 1.94, O72 1.98, O68 1.99", "O108": "H190 1.04, Si171 1.66, Co83 2.09", "H189": "Co88 1.62", "H190": "O108 1.04"}, "bader_charges_e": {"Co83": 1.27, "Co88": 1.14, "O108": -1.48, "H189": -0.46, "H190": 0.55}, "moments_muB": {"cell": 0.0, "Co93": 2.6, "Co94": -2.6, "Co96": -2.6, "Co95": 2.59}, "gap_eV": {"r²SCAN+rVV10": 1.01, "HSE06-D3(BJ)": 2.69}, "dipole_e_Å": -0.08, "other_bonds_since_the_reactants": "Co88–O109 parted"}, {"state": "the surface after the step", "is": "a minimum", "lengths_Å": {"H189–Co88": 1.6}, "bonded_neighbours_Å": {"Co83": "O79 1.84, O68 1.86, O67 1.88", "Co88": "H189 1.60, O69 1.99, O72 1.99, O68 2.01", "H189": "Co88 1.60"}, "bader_charges_e": {"Co83": 1.13, "Co88": 1.1, "H189": -0.45}, "moments_muB": {"cell": 0.0, "Co93": 2.62, "Co95": 2.62, "Co96": -2.6, "Co94": -2.59}, "gap_eV": {"r²SCAN+rVV10": 1.03, "HSE06-D3(BJ)": 2.68}, "band_edges_from_the_vacuum_eV": {"r²SCAN+rVV10": {"highest_filled": -3.69, "lowest_empty": -2.66}, "HSE06-D3(BJ)": {"highest_filled": -4.68, "lowest_empty": -2.0}}, "dipole_e_Å": -0.28, "other_bonds_since_the_reactants": "Co86–O106 and Co88–O109 parted"}, {"state": "the leaving gas", "is": "a molecule of SiC₄H₁₃NO", "lengths_Å": {"H190–O108": 0.96}, "bonded_neighbours_Å": {"O108": "H190 0.96, Si171 1.65", "H190": "O108 0.96"}, "bader_charges_e": {"O108": -1.43, "H190": 0.58}, "homo_lumo_gap_eV": {"r²SCAN+rVV10": 4.88, "HSE06-D3(BJ)": 5.26}}], "vibrations_at_its_top": {"method": "r²SCAN+rVV10, harmonic, with imaginary wavenumbers written as negative", "moving_atoms": "C4H14CoNOSi", "zero_point_energy_less_the_reactants_eV": 0.1, "wavenumbers_per_cm": [3126, 3117, 3115, 3098, 3087, 3073, 3028, 3015, 3001, 2998, 2913, 2909, 1683, 1518, 1509, 1490, 1479, 1467, 1462, 1449, 1445, 1443, 1436, 1428, 1283, 1267, 1258, 1213, 1172, 1160, 1115, 1096, 1078, 983, 923, 838, 811, 794, 744, 702, 683, 618, 509, 413, 406, 358, 335, 309, 283, 278, 260, 247, 243, 229, 220, 211, 179, 168, 133, 127, 121, 112, 83, 76, 73, -679]}, "positions_Å": {"the saddle": "O67 -1.72 6.56 12.08; O68 -3.16 9.26 12.15; O69 -1.59 12.00 12.32; O72 0.10 9.07 12.31; O79 -4.81 6.42 12.47; Co83 -3.21 7.47 12.90; Co88 -1.50 10.12 12.76; O108 -2.56 8.17 14.68; Si171 -3.16 8.11 16.20; C172 -2.21 6.78 17.11; H173 -1.17 7.12 17.17; H174 -2.57 6.60 18.12; H175 -2.20 5.84 16.56; C176 -5.00 7.90 16.08; H177 -5.49 7.78 17.05; H178 -5.26 7.04 15.46; H179 -5.41 8.80 15.60; C180 -3.70 9.93 18.17; N181 -2.87 9.64 17.01; C182 -1.49 10.01 17.28; H183 -4.75 9.77 17.96; H184 -3.58 10.98 18.46; H185 -3.42 9.33 19.05; H186 -0.85 9.75 16.44; H187 -1.10 9.53 18.19; H188 -1.42 11.10 17.42; H189 -1.34 10.05 14.40; H190 -1.90 9.22 14.46", "the surface after the step": "O67 -1.77 6.66 12.03; O68 -3.15 9.26 12.22; O69 -1.57 11.94 12.36; O72 0.10 9.10 12.36; O79 -4.92 6.37 12.33; Co83 -3.43 7.44 12.47; Co88 -1.49 10.07 13.03; H189 -1.44 10.05 14.63"}}, {"sort": "the group's removal with the co-reactant", "equation": "C₄H₁₂NSi* + H₂ → C₄H₁₃NSi + H*", "reacting_bonds": {"where_the_path's_search_began": "with its hydrogen going to an O atom bonded to two Co and one Si, for the first molecule that was tried", "bonds_to_form": ["Si153–H189", "H190–O105"], "bonds_to_break": ["H189–H190", "Si153–O105"]}, "outcome": "Two saddles were found on the path.", "doubts": ["Some of these results are doubtful; see the notes after them."], "values": [{"quantity": "barrier, from the bound molecule to the highest saddle", "eV": {"r²SCAN+rVV10": 2.32, "HSE06-D3(BJ)": 2.23, "optB88-vdW": 2.32, "rev-vdW-DF2": 2.18}, "agreement": "The slab's 4 methods with dispersion span 0.14 eV, or 6% of r²SCAN+rVV10's value."}, {"quantity": "energy of the highest saddle, from the reactants apart", "eV": {"r²SCAN+rVV10": 2.27, "HSE06-D3(BJ)": 2.16, "optB88-vdW": 2.23, "rev-vdW-DF2": 2.12}, "agreement": "The slab's 4 methods with dispersion agree on the sign, and span 0.15 eV, or 7% of r²SCAN+rVV10's value."}, {"quantity": "reaction energy with all the products on the surface, from the reactants apart", "eV": {"r²SCAN+rVV10": 1.07, "HSE06-D3(BJ)": 1.04, "optB88-vdW": 1.0, "rev-vdW-DF2": 0.96}, "agreement": "The slab's 4 methods with dispersion agree on the sign, and span 0.11 eV, or 10% of r²SCAN+rVV10's value."}, {"quantity": "reaction energy with the by-product in the gas, from the reactants apart", "eV": {"r²SCAN+rVV10": 1.95, "HSE06-D3(BJ)": 1.93, "optB88-vdW": 1.96, "rev-vdW-DF2": 1.58}, "agreement": "The slab's 4 methods with dispersion agree on the sign, and span 0.38 eV, or 19% of r²SCAN+rVV10's value."}, {"quantity": "desorption energy of the by-product, which includes the surface's relaxation afterwards, with no barrier searched for", "eV": {"r²SCAN+rVV10": 0.88, "HSE06-D3(BJ)": 0.89, "optB88-vdW": 0.96, "rev-vdW-DF2": 0.62}, "agreement": "The slab's 4 methods with dispersion agree on the sign, and span 0.34 eV, or 39% of r²SCAN+rVV10's value."}], "states": [{"state": "saddle 1", "is": "a saddle", "energy_eV": 2.27, "lengths_Å": {"Si153–H189": 1.93, "H190–O105": 1.11, "H189–H190": 1.17, "Si153–O105": 1.71}, "angles_deg": {"H190–H189–Si153": 71, "O105–Si153–H189": 71, "H189–H190–O105": 135, "Si153–O105–H190": 82}, "imaginary_wavenumber_per_cm": 983, "bonded_neighbours_Å": {"O105": "H190 1.11, Si153 1.71, Co81 1.98", "Si153": "O105 1.71, N163 1.79, C154 1.89, C158 1.90", "H189": "none", "H190": "O105 1.11"}, "bader_charges_e": {"O105": -1.46, "Si153": 3.05, "H189": -0.55, "H190": 0.49}, "moments_muB": {"cell": 0.0, "Co95": 2.61, "Co87": -2.61, "Co88": 2.6, "Co93": 2.6}, "gap_eV": {"r²SCAN+rVV10": 0.99, "HSE06-D3(BJ)": 2.68}, "dipole_e_Å": -0.28, "other_bonds_since_the_reactants": "Co86–O105 parted"}, {"state": "the path's end", "is": "a minimum", "energy_eV": 1.07, "lengths_Å": {"Si153–H189": 1.49, "H190–O105": 0.96, "H189–H190": 2.9, "Si153–O105": 3.43}, "bonded_neighbours_Å": {"O105": "H190 0.96, Co81 2.02, Co84 2.16", "Si153": "H189 1.49, N163 1.75, C158 1.86, C154 1.87", "H189": "Si153 1.49", "H190": "O105 0.96"}, "bader_charges_e": {"O105": -1.24, "Si153": 2.96, "H189": -0.72, "H190": 0.55}, "moments_muB": {"cell": 0.0, "Co96": -2.63, "Co88": 2.61, "Co94": -2.6, "Co87": -2.59}, "gap_eV": {"r²SCAN+rVV10": 0.98, "HSE06-D3(BJ)": 2.63}, "dipole_e_Å": 0.11, "other_bonds_since_the_reactants": "Co84–O105 formed, and Co86–O105 parted"}, {"state": "the surface after the step", "is": "a minimum", "lengths_Å": {"H190–O105": 0.96}, "bonded_neighbours_Å": {"O105": "H190 0.96, Co81 2.03, Co84 2.13, Co96 2.16", "H190": "O105 0.96"}, "bader_charges_e": {"O105": -1.25, "H190": 0.56}, "moments_muB": {"cell": 0.0, "Co96": -2.64, "Co88": 2.61, "Co87": -2.6, "Co93": 2.6}, "gap_eV": {"r²SCAN+rVV10": 0.93, "HSE06-D3(BJ)": 2.55}, "band_edges_from_the_vacuum_eV": {"r²SCAN+rVV10": {"highest_filled": -3.26, "lowest_empty": -2.33}, "HSE06-D3(BJ)": {"highest_filled": -4.14, "lowest_empty": -1.59}}, "dipole_e_Å": 0.05, "other_bonds_since_the_reactants": "Co84–O105 and Co96–O105 formed, and Co86–O105 parted"}], "notes_on_the_results": {"doubts": ["The path's start lies 0.67 eV above the adsorbed complex. No path up to it was converged, so a higher saddle may lie there."]}}], "rates": {"about": "Rates are by transition-state theory, from each named method's energies on r²SCAN+rVV10's structures, with a value for each temperature. The spread is the range of the methods' logarithms. rev-vdW-DF2 and optB88-vdW are close kin, so their agreement shows little. Gases are ideal, with their translation, rigid rotation, symmetry number and spin. Calculated vibrations are r²SCAN+rVV10's harmonic ones, of the whole molecule and of the surface's light atoms that it engages. A small imaginary one counts as real, and any under 50 cm⁻¹ is raised to that. Estimated vibrations come from a rule of ours, which turns a gas's rigid motions into soft vibrations and is fitted to calculated ones, so their prefactors are only typical ones. On 919 calculated states, most of them outside that fit, it misses the free energy's thermal part by 12% on average (about 13-fold in a rate at 280 °C), and by far more with bulky ligands, so it's shifted to match a like calculated state where there is one. Every site is taken to cover 0.2 nm², to match the calculated one, to ignore its neighbours and to trap each molecule that strikes it while it's empty. Desorption follows from that by detailed balance. “At once” marks a constant over kT/h, about 10¹³ s⁻¹, where this theory fails and no spread is given. A reaction's rate is how fast an unreacted site is converted for good, if that were its only reaction. A layer's group that leaves as a molecule counts as lost only once it's in the gas. The rate includes the wait for a molecule, so it can't exceed the collisions, and methods that all reach that limit may still differ on the barrier. Tunnelling, other conformers and a weakly bound molecule's free gliding are left out, so the spread isn't the whole error. These are single steps on an ideal face, and not rates of growth.", "celsius": [150, 250, 350, 450], "gas_pressure_Pa": 10, "log10_collisions_with_a_site_per_second": [5.3, 5.2, 5.2, 5.1], "the_whole_molecule": {"vibrations": "calculated", "entropy_of_adsorption_J_per_mol_K_at_250_C_and_1_bar": -50, "desorption": {"log10_prefactor_per_second_at_250_C": 11.6, "log10_rate_constant_per_second": {"r²SCAN+rVV10": [12.0, 12.0, 11.9, 11.8], "rev-vdW-DF2": [11.9, 11.9, 11.8, 11.8], "optB88-vdW": [11.7, 11.7, 11.6, 11.6], "HSE06-D3(BJ)": [11.8, 11.8, 11.8, 11.7], "spread": [0.3, 0.3, 0.3, 0.2]}}, "log10_share_of_sites_taken_if_it_did_not_react": {"r²SCAN+rVV10": [-6.8, -6.8, -6.7, -6.7], "rev-vdW-DF2": [-6.7, -6.7, -6.6, -6.6], "optB88-vdW": [-6.4, -6.5, -6.5, -6.5], "HSE06-D3(BJ)": [-6.6, -6.6, -6.6, -6.6], "spread": [0.4, 0.3, 0.2, 0.2]}}, "reactions": [{"equation": "C₄H₁₂NOSi* + H₂ → C₄H₁₃NOSi + H*", "vibrations": "calculated", "over_its_transition_state_from_the_bound_molecule": {"log10_prefactor_per_second_at_250_C": 9.4, "arrhenius_activation_energy_eV_at_250_C": {"r²SCAN+rVV10": 0.73, "rev-vdW-DF2": 0.57, "optB88-vdW": 0.66, "HSE06-D3(BJ)": 0.77}, "log10_rate_constant_per_second": {"r²SCAN+rVV10": [0.8, 2.4, 3.6, 4.3], "rev-vdW-DF2": [2.7, 4.0, 4.9, 5.5], "optB88-vdW": [1.5, 3.0, 4.1, 4.8], "HSE06-D3(BJ)": [0.2, 2.0, 3.2, 4.0], "spread": [2.5, 2.0, 1.7, 1.5]}}, "log10_reverse_rate_constant_per_second": {"r²SCAN+rVV10": [12.9, 12.9, 12.9, 12.9], "rev-vdW-DF2": [12.3, 12.4, 12.5, 12.6], "optB88-vdW": [12.4, 12.5, 12.6, 12.7], "HSE06-D3(BJ)": [12.6, 12.7, 12.7, 12.8], "spread": [0.6, 0.5, 0.4, 0.3]}, "desorption_of_its_by_product": {"log10_prefactor_per_second_at_250_C": 20.0, "arrhenius_activation_energy_eV_at_250_C": {"r²SCAN+rVV10": 0.97, "optB88-vdW": 0.8, "HSE06-D3(BJ)": 1.01}, "log10_rate_constant_per_second": {"r²SCAN+rVV10": [8.4, 10.7, 12.2, "at once"], "rev-vdW-DF2": ["at once", "at once", "at once", "at once"], "optB88-vdW": [10.4, 12.3, "at once", "at once"], "HSE06-D3(BJ)": [8.0, 10.3, 11.8, 12.9]}}, "log10_chance_that_a_colliding_molecule_reacts_before_it_leaves": {"r²SCAN+rVV10": [-15.7, -11.8, -9.2, -7.7], "rev-vdW-DF2": [-9.2, -7.9, -7.0, -6.3], "optB88-vdW": [-12.2, -9.1, -7.6, -6.8], "HSE06-D3(BJ)": [-16.2, -12.2, -9.5, -7.9], "spread": [7.0, 4.3, 2.5, 1.6]}, "log10_rate_per_site_per_second_if_it_were_the_only_reaction": {"r²SCAN+rVV10": [-10.5, -6.6, -4.0, -2.5], "rev-vdW-DF2": [-4.0, -2.7, -1.8, -1.1], "optB88-vdW": [-6.9, -3.9, -2.5, -1.7], "HSE06-D3(BJ)": [-11.0, -7.0, -4.3, -2.7], "spread": [7.0, 4.3, 2.5, 1.6]}}, {"equation": "C₄H₁₂NSi* + H₂ → C₄H₁₃NSi + H*", "vibrations": "calculated and estimated", "over_its_transition_state_from_the_bound_molecule": {"log10_prefactor_per_second_at_250_C": 9.4, "log10_rate_constant_per_second": {"r²SCAN+rVV10": [-17.8, -12.6, -9.1, -6.5], "rev-vdW-DF2": [-16.1, -11.2, -7.9, -5.5], "optB88-vdW": [-17.7, -12.5, -9.0, -6.5], "HSE06-D3(BJ)": [-16.7, -11.7, -8.3, -5.9], "spread": [1.7, 1.4, 1.2, 1.0]}}, "log10_rate_per_site_per_second_if_it_were_the_only_reaction": {"r²SCAN+rVV10": [-24.6, -19.4, -15.8, -13.2], "rev-vdW-DF2": [-22.8, -17.9, -14.6, -12.2], "optB88-vdW": [-24.1, -19.0, -15.5, -12.9], "HSE06-D3(BJ)": [-23.3, -18.3, -14.9, -12.4], "spread": [1.8, 1.5, 1.2, 1.0]}}]}, "run_times": ["r²SCAN+rVV10 relaxation in our DFT code, with the learned potential PET-MAD, given Zn for Co, choosing the steps, 9 runs (170 to 190 atoms): 582 to 2,373 s each on 16 vCPUs (AMD EPYC, Intel Xeon).", "r²SCAN+rVV10 single point in our DFT code, with a search for lower electronic states, 17 runs (170 to 190 atoms): 418 to 3,582 s each on 16 vCPUs (AMD EPYC, Intel Xeon).", "r²SCAN+rVV10 relaxation of a molecule in our DFT code, with the learned potential PET-MAD choosing the steps, 3 runs (2 to 20 atoms): 13 to 42 s each on 8 vCPUs (AMD EPYC, Intel Xeon).", "r²SCAN+rVV10 single point of a molecule in our DFT code, with a search for lower electronic states, 3 runs (2 to 20 atoms): 18 to 72 s each on 8 vCPUs (AMD EPYC, Intel Xeon).", "search for the step's paths with the learned potential PET-MAD and D3(BJ), 2 runs (190 atoms): 3,531 to 4,823 s each on 32 vCPUs (AMD EPYC, Intel Xeon).", "r²SCAN+rVV10 search for saddles and their ends in our DFT code, with the learned potential PET-MAD, given Zn for Co, choosing the steps, 2 runs (190 atoms): 4,612 to 6,779 s each on 16 vCPUs (AMD EPYC).", "anneals by molecular dynamics, and relaxations with a learned potential, and not DFT, 2 runs (170 to 171 atoms): 40 to 56 s each on one shared H100.", "rev-vdW-DF2 single point of a molecule in our DFT code, with a search for lower electronic states, 3 runs (2 to 20 atoms): 10 to 71 s each on 8 vCPUs (AMD EPYC, Intel Xeon).", "optB88-vdW single point of a molecule in our DFT code, with a search for lower electronic states, 3 runs (2 to 20 atoms): 10 to 72 s each on 8 vCPUs (AMD EPYC, Intel Xeon).", "HSE06-D3(BJ) single point of a molecule in our DFT code, with a search for lower electronic states, 2 runs (2 to 19 atoms): 9 to 30 s each on 8 vCPUs (AMD EPYC).", "HSE06-D3(BJ) single point of a molecule in our DFT code, with a search for lower electronic states (20 atoms): 48 s on 16 vCPUs (Intel Xeon).", "rev-vdW-DF2 single point in our DFT code, with a search for lower electronic states (188 atoms): 265 s on 16 vCPUs (AMD EPYC).", "optB88-vdW single point in our DFT code, with a search for lower electronic states (188 atoms): 207 s on 16 vCPUs (AMD EPYC).", "HSE06-D3(BJ) single point in our DFT code, with a search for lower electronic states (188 atoms): 1,943 s on 16 vCPUs (AMD EPYC).", "rev-vdW-DF2 single points on 4 structures in our DFT code, with a search for lower electronic states (190 atoms): 921 s on 16 vCPUs (AMD EPYC).", "optB88-vdW single points on 4 structures in our DFT code, with a search for lower electronic states (190 atoms): 875 s on 16 vCPUs (AMD EPYC).", "HSE06-D3(BJ) single points on 4 structures in our DFT code, with a search for lower electronic states (190 atoms): 9,436 s on 16 vCPUs (Intel Xeon).", "rev-vdW-DF2 single points on 5 structures in our DFT code, with a search for lower electronic states (190 atoms): 1,722 s on 16 vCPUs (Intel Xeon).", "optB88-vdW single points on 5 structures in our DFT code, with a search for lower electronic states (190 atoms): 2,655 s on 16 vCPUs (Intel Xeon).", "HSE06-D3(BJ) single points on 5 structures in our DFT code, with a search for lower electronic states (190 atoms): 16,517 s on 16 vCPUs (Intel Xeon).", "r²SCAN+rVV10 force constants by finite differences in our DFT code, 10 runs (170 to 190 atoms): 579 to 5,549 s each on 16 vCPUs (AMD EPYC, Intel Xeon).", "r²SCAN+rVV10 force constants by finite differences in our DFT code, 2 runs (2 to 20 atoms): 25 to 672 s each on 8 vCPUs (AMD EPYC)."]}